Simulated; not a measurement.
{"formula": "Na5YMo4O16", "space_group": "I4_1/a", "property": "spin–orbit splittings at the band edges", "method": {"name": "r²SCAN with spin–orbit coupling", "program": "dft", "known_error": "In our tests on 11 semiconductors with no atom heavier than tellurium, r²SCAN's split-off energies were typically 5% under the measured ones (in Carrier and Wei, arXiv:cond-mat/0403409), while its gaps are usually too narrow, and its spin splittings have had only one test against measurement (Sakano et al., arXiv:1205.3005)."}, "notes": ["The bands, and so the gap, were made self-consistent with spin–orbit coupling, with no atom moved.", "The crystal has an inversion, which with time reversal keeps every level twofold, so no band's spins are split.", "The remaining notes are on the crystal's structure and ground state.", "In a wide-gap oxide of Ti, V, Nb, Ta, Mo or W, the gap in r²SCAN is typically 0 to 15% below the measured edge of absorption, by our tests."], "values": {"r²SCAN_gap_without_the_coupling_eV": 4.29, "r²SCAN_gap_with_the_coupling_eV": 4.29, "valence_top_at": "Γ", "conduction_bottom_at": "Γ", "valence_spin_splitting_meV": 0, "valence_spin_splitting_coefficient_α_eV_Å": 0, "conduction_spin_splitting_meV": 0, "conduction_spin_splitting_coefficient_α_eV_Å": 0}, "structure": {"origin_choice": 2, "cell": {"a": 11.382, "c": 11.332}, "sites": [["Na", "4a", 0, 0.25, 0.125], ["Na", "16f", 0.1207, 0.0458, 0.8435], ["Y", "4b", 0, 0.25, 0.625], ["Mo", "16f", 0.0935, 0.0681, 0.3626], ["O", "16f", 0.0303, 0.398, 0.275], ["O", "16f", 0.0611, 0.3628, 0.7892], ["O", "16f", 0.0827, 0.4295, 0.5613], ["O", "16f", 0.1803, 0.4656, 0.9805]], "relaxed_in": "r²SCAN", "starting_structure": "a measured one from the Crystallography Open Database"}, "ground_state": {"method": "r²SCAN", "program": "dft", "energy_above_hull_meV_per_atom": 0, "magnetic_order": "none"}, "notes_on_the_results": {"notes": ["Without the coupling, neither edge is a threefold level that lies clear of the other bands, so no split-off energy is given."]}, "run_times": {"this_property": ["r²SCAN+SOC single point with band energies (52 atoms, 16 k-points, with a search for the band edges over many further k-points): 39 s on 16 vCPUs (AMD EPYC)."]}}